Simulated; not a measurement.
{"formula": "ZnBeSe2", "space_group": "P3m1", "property": "phonon spectrum", "method": {"name": "harmonic phonons by finite displacements in r²SCAN", "program": "The DFT code for the forces and phonopy 4.13 for the interpolation, with our own scripts for the force constants and sums", "known_error": "In our tests of r²SCAN on insulators without moments, the highest optical frequency at Γ, without any longitudinal shift, was typically 1.3% from the measured one (91 crystals) and the entropy at 298 K 1.2% (62), with nine in ten within about 6 and 4%, but one soft polar mode was 30% too low."}, "notes": ["The force constants are from frozen waves at 8 distinct wavevectors, on a superlattice that is at least 12 Å across.", "The LO–TO splitting is from Born charges and ε∞ found by perturbation theory with r²SCAN.", "The optical frequencies at Γ are without the shift of the longitudinal modes.", "The sums over the modes are given whether or not the crystal survives to each temperature, and leave out anharmonicity and thermal expansion.", "An instability between the calculated wavevectors could be missed, as could a weak one to a uniform strain.", "The Debye temperature is that of a Debye spectrum with the same mean frequency, and can lie far from the usual one, which rests on the sound waves.", "The dispersion's lines are in the reciprocal axes of the conventional cell, and run from Γ up to the wave that doubles the primitive cell. A point with * is interpolated, which is least sure for the lowest branches, and can make a real mode imaginary. At ζ = 0 the longitudinal modes have their shift for that direction.", "The remaining notes are on the crystal's structure and ground state.", "The gap in r²SCAN is typically 20 to 30% too narrow, by our tests."], "structure": {"cell": {"a": 3.819, "c": 6.321}, "sites": [["Zn", "1a", 0, 0, 0], ["Be", "1b", "1/3", "2/3", 0.496], ["Se", "1a", 0, 0, 0.3854], ["Se", "1b", "1/3", "2/3", 0.8489]], "relaxed_in": "r²SCAN", "starting_structure": "a calculated one from the Alexandria database"}, "values": {"has_imaginary_modes": false, "highest_frequency_cm-1": 545, "optical_frequencies_at_gamma_cm-1": [76, 76, 206, 223, 223, 227, 405, 405, 504], "highest_longitudinal_frequency_at_gamma_cm-1": 545, "frequencies_at_zone_boundary_cm-1": {"A": [50, 50, 68, 68, 128, 152, 223, 223, 257, 404, 404, 545], "M": [59, 98, 120, 124, 179, 194, 221, 232, 249, 367, 436, 490], "L": [67, 83, 104, 121, 187, 199, 231, 235, 239, 363, 437, 514]}, "dispersion_cm-1": {"(ζ, 0, 0)": {"ζ = 0": [0, 0, 0, 76, 77, 206, 223, 227, 234, 405, 455, 504], "ζ = 1/8*": [31, 33, 61, 84, 100, 201, 223, 224, 241, 398, 456, 495], "ζ = 1/4": [51, 64, 101, 102, 138, 195, 218, 227, 248, 382, 450, 486], "ζ = 3/8*": [58, 88, 115, 120, 168, 195, 218, 230, 250, 371, 440, 488], "ζ = 1/2": [59, 98, 120, 124, 179, 194, 221, 232, 249, 367, 436, 490]}, "(ζ, ζ, 0)": {"ζ = 0": [0, 0, 0, 76, 77, 206, 223, 227, 234, 405, 455, 504], "ζ = 1/6*": [69, 72, 104, 118, 143, 193, 216, 232, 247, 385, 450, 473], "ζ = 1/4": [87, 96, 120, 145, 166, 188, 215, 240, 247, 376, 440, 459], "ζ = 1/3*": [93, 104, 125, 165, 166, 183, 216, 242, 248, 368, 436, 452], "ζ = 1/2": [59, 98, 120, 124, 179, 194, 221, 232, 249, 367, 436, 490]}, "(0, 0, ζ)": {"ζ = 0": [0, 0, 0, 76, 76, 211, 223, 223, 244, 405, 405, 545], "ζ = 1/8*": [17, 17, 38, 75, 75, 205, 223, 223, 247, 405, 405, 545], "ζ = 1/4*": [32, 32, 73, 73, 74, 189, 223, 223, 252, 404, 404, 545], "ζ = 3/8*": [44, 44, 70, 70, 107, 169, 223, 223, 256, 404, 404, 544], "ζ = 1/2": [50, 50, 68, 68, 128, 152, 223, 223, 257, 404, 404, 545]}}, "density_of_states": {"bin_width_cm-1": 40, "percent_of_modes": [1, 10, 19, 8, 13, 17, 8, 0, 0, 8, 5, 6, 6, 0]}, "mean_frequency_cm-1": 227, "mean_frequency_by_element_cm-1": {"Zn": 160, "Be": 419, "Se": 165}, "debye_temperature_of_the_mean_frequency_K": 436, "widest_gap_cm-1": 106, "branch_groups": [{"branches": 9, "range_cm-1": [0, 257], "kinetic_energy_percent": {"Se": 65, "Zn": 33}}, {"branches": 3, "range_cm-1": [363, 545], "kinetic_energy_percent": {"Be": 94}}], "zero_point_energy_meV_per_atom": 42.3, "vibrational_free_energy_meV_per_atom": {"50 K": 42, "100 K": 39, "200 K": 23, "298 K": -2, "600 K": -121, "1000 K": -337}, "vibrational_entropy_J_per_K_mol_atoms": {"50 K": 2.9, "100 K": 9.3, "200 K": 20.6, "298 K": 28.9, "600 K": 45.2, "1000 K": 57.7}, "isochoric_heat_capacity_J_per_K_mol_atoms": {"50 K": 5.9, "100 K": 12.8, "200 K": 19.5, "298 K": 22.1, "600 K": 24.1, "1000 K": 24.6}, "isochoric_specific_heat_at_298_K_J_per_g_K": 0.38, "mean_on_site_force_constant_N_per_m": {"Zn": 121, "Be": 97, "Se": 152}, "rms_displacement_along_one_axis_at_298_K_Å": {"Zn": 0.102, "Be": 0.101, "Se": 0.086}, "rms_displacement_along_one_axis_at_0_K_Å": {"Zn": 0.046, "Be": 0.071, "Se": 0.04}, "rms_displacement_by_axis_at_298_K_Å": {"Zn": {"c": 0.097, "perpendicular to c": 0.105}, "Be": {"c": 0.098, "perpendicular to c": 0.103}, "Se": {"c": 0.081, "perpendicular to c": 0.088}}}, "ground_state": {"method": "r²SCAN", "program": "dft", "energy_above_hull_meV_per_atom": 48, "magnetic_order": "none"}, "notes_on_the_results": {"notes": ["The zone's boundary is listed only where a wave doubles the cell. The softest mode there has 56% of its kinetic energy on Se and 43% on Zn, and moves the atoms mostly perpendicular to c."]}, "run_times": {"this_property": ["r²SCAN single point, 29 runs: from 5 s (4 atoms, 288 k-points) to 61 s (8 atoms, 144 k-points) on 4 vCPUs, summing to 10 min.", "r²SCAN single point, 28 runs (16 atoms, 72 k-points): 8 to 29 s each on 16 vCPUs, summing to 6.1 min.", "r²SCAN DFPT permittivity and Born charges with their ground state (4 atoms, 240 k-points, further k-points of its own for the field's response): 59 s on 4 vCPUs (Intel Xeon).", "phonopy, phonon spectrum and thermal properties from given force constants (4 atoms): 2 s on 4 vCPUs (AMD EPYC).", "phonopy, phonon density of states from given force constants (4 atoms): 2 s on 4 vCPUs (AMD EPYC).", "phonopy, phonon dispersion from given force constants (4 atoms): 1 s on 4 vCPUs (AMD EPYC).", "Together these used 2.4 vCPU-hours."]}}